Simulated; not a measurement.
{"formula": "Cs2CeMg3Cl12", "space_group": "R-3m", "property": "effective masses", "method": {"name": "r²SCAN+rVV10 without spin–orbit coupling or phonons, as the bare bands' conductivity masses, averaged over each edge's carriers at 300 K", "program": "The DFT code and BoltzTraP2 26.3.1", "known_error": "Our tests don't cover masses that fail their checks, or that are from a gap under 0.1 eV."}, "notes": ["Values are capped at 50 mₑ. A heavier mass is only rough, and the interpolation's noise can make it far too light."], "caution": "Some of these results are doubtful; see the notes after them.", "structure": {"cell": {"a": 9.079, "c": 23.893}, "sites": [["Cs", "6c", 0, 0, 0.4105], ["Ce", "3a", 0, 0, 0], ["Mg", "9d", 0.5, 0, 0.5], ["Cl", "18h", 0.1326, 0.8674, 0.1833], ["Cl", "18h", 0.1411, 0.8589, 0.9412]], "relaxed_in": "r²SCAN+rVV10", "starting_structure": "a calculated one from the Alexandria database"}, "values": {"electron_mass_mₑ": null, "hole_mass_mₑ": null}, "ground_state": {"method": "r²SCAN+rVV10", "program": "dft", "energy_above_hull_meV_per_atom": 101, "magnetic_order": "none"}, "notes_on_the_results": {"notes": ["Carrier masses, by BoltzTraP2 on the DFT code's bands in r²SCAN+rVV10 without spin–orbit coupling, whose gap is 0.96 eV. They are averaged over the carriers in all of a band edge's valleys at 300 K, with one relaxation time. Below, k is in the reciprocal axes of the conventional cell. The figures in these notes are only a guide, and aren't given as values.", "Electrons, whose edge lies at Γ: over 50000 mₑ in the ab plane and 25000 along c, with a harmonic mean of 38000. Their band comes within 0.02 eV of that edge at a point near k = (0.33, 0.33, 0), where the gap counts as direct. Their density-of-states mass, with all bands and valleys, is 26.6 mₑ. At the edge's own wavevector, the next band lies 0.17 eV higher. Among the states within 0.1 eV of the edge, that vertical distance is no smaller.", "Holes, whose edge lies at a point near k = (0.33, 0.33, 0): 1.59 mₑ in the ab plane and 780 along c, with a harmonic mean of 2.39. Their density-of-states mass, with all bands and valleys, is 6.39 mₑ. At the edge's own wavevector, the next band lies 0.31 eV lower. Among the states within 0.1 eV of the edge, that vertical distance falls to about 0.03 eV.", "The interpolation failed our checks on a uniform k-mesh of 98 points, so these masses are from one of 2,197, with any finer points near the band edges.", "These masses aren't settled, since they fail our usual checks: the electrons' interpolated slopes are too far from the calculated ones.", "The remaining notes are on the crystal's structure and ground state.", "At its size, the gap in r²SCAN+rVV10 is typically 20 to 40% too narrow, by our tests, and can be under half the real one."]}, "run_times": {"this_property": ["r²SCAN+rVV10 single point with band energies, 41 runs (18 atoms, 50 k-points): from 11 s (bands at 16 k-points) to 2.6 min (bands at 954 k-points) on 16 vCPUs, summing to 56 min.", "r²SCAN+rVV10 single point with band energies, 4 runs (18 atoms, 50 k-points): from 14 s (bands at 2 k-points) to 18 s (bands at 1 k-point) on 4 vCPUs (Intel Xeon), summing to 67 s.", "BoltzTraP2, band interpolation and Boltzmann transport, 2 runs (18 atoms, 11 bands): 6 s (336 irreducible k-points) and 6 s (576 irreducible k-points) on 4 vCPUs (AMD EPYC).", "BoltzTraP2, band interpolation and Boltzmann transport, 2 runs (18 atoms, 11 bands): 2.5 min (2,322 irreducible k-points) and 16 min (5,200 irreducible k-points) on 32 vCPUs (Intel Xeon).", "Together these used 25 vCPU-hours."]}}